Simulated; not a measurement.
{"material": "amorphous Nb₅₇Pb₂₂Ba₂₁ oxide", "family": "optical oxide films and glasses", "design": {"base": "Nb", "second": "Pb", "second_percent": 22, "third": "Ba", "third_percent": 21, "fourth": null, "fourth_percent": 0}, "nominal_atomic_percent": {"Ba": 7.36, "Nb": 19.96, "O": 64.97, "Pb": 7.71}, "method": "One cell of this glass, which learned potentials quenched from the melt and DFT then relaxed. One cell's values scatter about the glass's. Springs kept the hot anions from pairing. So fast a quench leaves more disorder than a real glass has, and the composition may really crystallise or unmix. VASP then calculated the cells in r²SCAN+rVV10 at one k-point, without spin. A cell counts as relaxed if no force is over 0.15 eV/Å. A learned potential proposes how the ions follow a strain or a field, and directions in which it slides are pinned. That can leave one cell's modulus a fifth too high. The moduli are Voigt's averages, an upper bound. Neighbours are counted within 1.32 times the cation's usual distance to its three nearest anions, and their means are over the cations. The mean bond length averages each kind of bond's median. The formation energy is from the elements' crystals and molecules, whose runs had their own cutoff and k-meshes, with no correction. The electrons' responses are plain r²SCAN's. The spectrum is of independent electrons on a finer mesh, with the empty bands raised by HSE06's shift. Tauc's line is fitted where α is 30,000 to 200,000 per cm, and no gap is given where it ends well below the cells' lowest transitions. The index is at 633 nm, from ε∞ in a finite field, with that spectrum's dispersion.", "check_against_measurements": {"summary": "Against measurements on dense films and bulk glasses of oxides and oxynitrides, this method's mean error, and its root-mean-square error in a change, were: density 1% low and 5% (45 cases); Young's modulus 18% low and 21% (29 cases); index 1% high and 3% (34 cases); dielectric constant κ 3% low and 37% (76 cases); Tauc gap 13% low and 23% (31 cases, and 1 with no value). Over amorphous materials of all sorts, they were 1% high and 2% for 50 bond lengths, and 1% high and 13% for 53 coordination numbers. No formation energy or thermal conductivity was compared.", "properties": {"density": {"bar": "met", "least_change_taken_as_resolved": "12%"}, "Young's modulus": {"bar": "missed, with an error in a change of 21% (23% among films), against a bar of 11% and 64% for predicting no change", "least_change_taken_as_resolved": "26%"}, "refractive index": {"bar": "missed, with an error in a change of 4.1% among films, against a bar of 3.5% and 19% for predicting no change", "least_change_taken_as_resolved": "7%"}, "dielectric constant κ": {"bar": "missed, with an error in a change of 37% (45% among films), against a bar of 15% and 90% for predicting no change", "least_change_taken_as_resolved": "57%"}, "Tauc gap": {"bar": "missed, with an error in a change of 23%, against a bar of 9% and 39% for predicting no change", "least_change_taken_as_resolved": "26%"}, "mean bond length": {"bar": "missed, with an error in a change of 2.7% among films, against a bar of 2% and 22% for predicting no change", "least_change_taken_as_resolved": "4%"}, "mean coordination number": {"bar": "missed, with an error in a change of 13% (15% among films), against a bar of 10% and 69% for predicting no change", "least_change_taken_as_resolved": "17%"}}}, "atoms_in_the_cell": {"Ba": 7, "Nb": 20, "O": 65, "Pb": 8}, "density_g_per_cm3": 5.602, "youngs_modulus_gpa": 39.55, "mean_coordination": 6.171, "mean_bond_length_angstrom": 2.321, "formation_energy_ev_per_atom": -2.744, "bulk_modulus_gpa": 42.648, "shear_modulus_gpa": 14.698, "hse06_gap_between_levels_at_gamma_ev": 3.574, "failures": ["It gave no response to a field. Its Born charges missed their sum rule by over 0.1 e an atom, as a stalled run's can, and it is left out."], "structure_from_the_learned_potential": {"cubic_cell_side_angstrom": 11.913, "positions_angstrom": {"Ba": [[6.887, 8.238, 2.736], [3.915, 9.443, 9.987], [0.599, 4.762, 10.715], [3.658, 4.702, 7.366], [8.534, 3.278, 9.661], [10.361, 11.571, 0.154], [2.4, 2.844, 2.496]], "Nb": [[3.517, 10.049, 2.282], [10.942, 5.076, 2.068], [10.501, 11.248, 7.248], [2.763, 7.006, 1.684], [11.81, 1.569, 9.052], [8.814, 0.14, 3.646], [3.615, 8.785, 6.139], [7.315, 9.05, 10.89], [7.243, 4.211, 6.128], [1.237, 6.118, 5.001], [10.726, 2.186, 5.363], [4.902, 0.417, 3.899], [8.568, 6.051, 0.209], [10.284, 5.293, 6.85], [7.129, 10.368, 5.767], [0.834, 8.469, 11.678], [2.034, 0.123, 11.633], [8.003, 11.701, 9.429], [3.769, 2.505, 10.212], [6.887, 7.265, 7.157]], "O": [[7.385, 1.298, 8.536], [10.561, 9.469, 7.247], [8.833, 3.664, 6.913], [2.437, 7.221, 6.144], [3.962, 0.998, 5.348], [9.745, 6.763, 1.88], [6.728, 0.181, 4.847], [3.299, 0.388, 9.969], [10.644, 5.029, 8.575], [7.351, 4.929, 4.446], [5.85, 7.94, 11.014], [10.074, 4.929, 0.096], [1.859, 9.231, 1.975], [2.593, 1.988, 11.825], [5.085, 1.801, 2.765], [0.345, 11.636, 7.802], [9.934, 0.201, 8.925], [7.168, 5.795, 1.465], [2.697, 7.619, 11.713], [0.713, 6.957, 1.221], [0.175, 7.557, 10.235], [8.152, 0.652, 11.042], [4.99, 7.612, 7.02], [5.339, 10.103, 6.134], [5.39, 10.62, 2.878], [11.689, 6.455, 6.341], [2.023, 4.541, 5.264], [3.094, 11.749, 3.134], [7.337, 9.893, 0.614], [4.301, 2.457, 8.376], [11.029, 1.904, 7.212], [3.615, 10.903, 0.565], [10.909, 2.653, 10.179], [4.293, 8.174, 2.062], [6.438, 10.598, 9.91], [3.309, 9.391, 4.456], [9.732, 3.896, 2.691], [7.351, 8.061, 8.674], [0.491, 0.428, 10.52], [8.282, 10.231, 4.151], [6.284, 5.358, 7.335], [7.261, 8.381, 5.659], [8.945, 9.94, 9.973], [7.547, 5.277, 10.767], [11.222, 9.204, 0.596], [10.274, 11.898, 5.483], [10.355, 11.633, 2.748], [5.326, 2.754, 11.096], [8.659, 6.304, 6.731], [1.053, 0.192, 1.313], [8.131, 10.892, 7.237], [2.201, 6.838, 3.518], [10.978, 4.035, 5.519], [1.588, 10.074, 11.009], [1.465, 2.459, 8.844], [0.246, 1.74, 4.313], [3.256, 4.333, 10.065], [11.698, 5.89, 3.662], [0.451, 4.11, 1.419], [2.896, 9.823, 7.463], [3.479, 5.348, 1.441], [6.025, 2.885, 6.031], [7.867, 0.626, 2.179], [9.031, 1.937, 4.442], [8.736, 7.736, 11.308]], "Pb": [[0.632, 11.464, 3.546], [7.491, 3.627, 2.619], [11.242, 8.265, 2.656], [10.075, 8.054, 9.036], [5.575, 1.012, 7.219], [5.188, 5.41, 11.468], [6.228, 0.156, 0.652], [2.56, 0.254, 7.599]]}}, "structure_relaxed_by_dft": {"cubic_cell_side_angstrom": 11.782, "positions_angstrom": {"Ba": [[6.828, 8.077, 2.746], [3.879, 9.281, 9.942], [0.71, 4.739, 10.631], [3.691, 4.626, 7.203], [8.497, 3.311, 9.517], [10.168, 11.559, 0.201], [2.361, 2.8, 2.592]], "Nb": [[3.436, 9.846, 2.333], [10.786, 5.046, 1.988], [10.382, 11.159, 7.16], [2.632, 6.845, 1.696], [11.718, 1.548, 9.014], [8.651, 0.234, 3.591], [3.523, 8.546, 6.062], [7.295, 9.036, 10.833], [7.283, 4.202, 6.005], [1.132, 5.874, 4.938], [10.583, 2.304, 5.367], [4.838, 0.39, 3.8], [8.464, 6.035, 0.16], [10.298, 5.281, 6.808], [7.058, 10.215, 5.681], [0.754, 8.372, 11.586], [2.013, 0.093, 11.576], [7.9, 11.659, 9.294], [3.746, 2.429, 10.078], [6.836, 7.132, 7.103]], "O": [[7.369, 1.379, 8.32], [10.46, 9.388, 7.05], [9.003, 3.596, 6.546], [2.413, 6.965, 6.085], [3.951, 1.129, 5.21], [9.488, 6.738, 1.855], [6.658, 0.195, 4.75], [3.267, 0.309, 9.851], [10.612, 4.979, 8.539], [7.166, 5.066, 4.399], [5.845, 7.877, 11.066], [9.972, 4.939, 0.01], [1.783, 9.045, 1.873], [2.585, 1.938, 11.71], [5.0, 1.691, 2.542], [0.362, 11.509, 7.737], [9.835, 0.266, 8.838], [6.993, 5.726, 1.383], [2.591, 7.385, 11.579], [0.551, 6.79, 1.213], [0.123, 7.482, 10.109], [8.028, 0.817, 10.866], [4.945, 7.363, 6.842], [5.255, 9.879, 5.955], [5.291, 10.397, 2.903], [11.608, 6.533, 6.34], [2.148, 4.389, 5.032], [3.017, 11.555, 3.178], [7.455, 9.789, 0.685], [4.3, 2.386, 8.25], [10.974, 1.934, 7.171], [3.566, 10.768, 0.618], [10.833, 2.63, 10.158], [4.191, 7.977, 2.078], [6.353, 10.554, 9.865], [3.123, 9.2, 4.404], [9.514, 3.897, 2.574], [7.192, 8.001, 8.609], [0.471, 0.357, 10.441], [8.195, 10.134, 4.089], [6.338, 5.181, 7.36], [7.265, 8.244, 5.615], [8.867, 9.918, 9.849], [7.423, 5.266, 10.582], [11.03, 9.141, 0.61], [10.117, 0.12, 5.443], [10.212, 11.535, 2.748], [5.322, 2.49, 10.997], [8.595, 6.175, 6.693], [1.019, 0.198, 1.368], [8.038, 10.779, 7.169], [1.995, 6.768, 3.514], [11.277, 4.114, 5.554], [1.579, 9.921, 10.908], [1.545, 2.398, 8.826], [0.182, 1.803, 4.262], [3.312, 4.261, 9.947], [11.406, 5.837, 3.64], [0.403, 4.009, 1.43], [2.87, 9.558, 7.435], [3.343, 5.185, 1.52], [6.098, 2.853, 5.881], [7.764, 0.753, 2.101], [8.917, 2.028, 4.365], [8.718, 7.665, 11.061]], "Pb": [[0.559, 11.372, 3.625], [7.28, 3.633, 2.59], [11.011, 8.208, 2.702], [9.972, 7.975, 8.887], [5.551, 0.989, 7.053], [5.179, 5.499, 11.41], [6.009, 0.407, 0.516], [2.567, 0.171, 7.536]]}}, "run_times": ["melt and quench on the learned potential PET-MAD-S 1.6 (with VASP's single points, to correct its pressure), 6 runs (98 to 102 atoms): 6,054 to 7,083 s each on 4 vCPUs (AMD EPYC).", "r²SCAN+rVV10 relaxation in VASP, 6 runs (98 to 102 atoms): 384 to 2,083 s each on 16 vCPUs (AMD EPYC, Intel Xeon).", "r²SCAN response to a field in VASP, with no result: 5,437 s on 16 vCPUs (Intel Xeon).", "r²SCAN+rVV10 elastic constants in VASP, 6 runs (98 to 102 atoms): 914 to 2,015 s each on 16 vCPUs (AMD EPYC, Intel Xeon).", "HSE06 levels in VASP, 4 runs (100 atoms): 388 to 491 s each on 16 vCPUs (AMD EPYC, Intel Xeon).", "r²SCAN optical spectrum in VASP, 4 runs (100 atoms): 872 to 1,733 s each on 16 vCPUs (AMD EPYC).", "r²SCAN response to a field in VASP, 3 runs (100 atoms): 2,073 to 5,742 s each on 16 vCPUs (AMD EPYC, Intel Xeon).", "r²SCAN response to a field in VASP (again, by damped steps, as the Born charges had missed their sum rule), 2 runs (100 atoms): 5,261 to 6,802 s each on 16 vCPUs (AMD EPYC, Intel Xeon).", "r²SCAN+rVV10 force constants in VASP, 2 runs (100 atoms): 723 to 1,101 s each on 16 vCPUs (AMD EPYC, Intel Xeon).", "r²SCAN response to a field in VASP (again, by damped steps, as the Born charges had missed their sum rule), with no result: 4,936 s on 16 vCPUs (Intel Xeon)."]}